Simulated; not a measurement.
{"formula": "La8Nb7O22", "space_group": "Ccc2", "property": "surface energy and work function", "of": {"face": "(0 1 0)", "termination": "half a plane of NbO2, with La2O2 at 1.27 Å beneath it as cut"}, "method": {"name": "r²SCAN on a slab", "program": "dft", "known_error": "In our r²SCAN tests, work functions were 0.2 eV too low on average and up to 0.7 (37 faces of 16 crystals), and five elements' mean surface energies within 21% of measurement; compounds' are untested."}, "notes": ["The surface stress is rough: in our test on one face of a metal, it went from 0.8 to 1.9 N/m with the mesh and the thickness.", "The cut leaves half of one plane on each side, and a face that ends in a whole plane can have very different values.", "The slab is bare and stoichiometric. A learned potential (PET-OMat) chose its cut and starting positions, from which r²SCAN relaxed it, with its middle held. A reconstruction may have been missed, and no other thickness was tried."], "structure": {"cell": {"a": 19.369, "b": 20.21, "c": 5.052}, "sites": [["La", "8d", 0.0761, 0.1874, 0], ["La", "8d", 0.0761, 0.4375, 0.0065], ["La", "8d", 0.0765, 0.0622, 0.5155], ["La", "8d", 0.0769, 0.3127, 0.5213], ["Nb", "4c", 0.25, 0.25, 0.4211], ["Nb", "8d", 0.2486, 0.0361, 0.9208], ["Nb", "8d", 0.2483, 0.3212, 0.9207], ["Nb", "8d", 0.2493, 0.3931, 0.421], ["O", "8d", 0.047, 0.0627, 0.0092], ["O", "8d", 0.0468, 0.3125, 0.0088], ["O", "8d", 0.0474, 0.1873, 0.51], ["O", "8d", 0.0472, 0.4378, 0.5097], ["O", "8d", 0.1812, 0.2493, 0.7543], ["O", "8d", 0.1812, 0.3923, 0.7552], ["O", "8d", 0.1819, 0.0348, 0.2556], ["O", "8d", 0.1821, 0.1089, 0.7526], ["O", "8d", 0.1826, 0.3218, 0.2559], ["O", "8d", 0.1836, 0.4661, 0.2506], ["O", "8d", 0.1846, 0.1779, 0.2494]], "relaxed_in": "r²SCAN", "starting_structure": "a guess, made by putting other elements into another crystal's structure, and relaxing or resizing it with learned potentials", "slab": {"atoms": 148, "thickness_A": 20.2, "surface_cell": {"a": 5.05, "b": 19.37, "gamma": 90.0}}}, "values": {"surface_energy_J_per_m2": 1.62, "work_function_eV": 2.29, "tensile_surface_stress_averaged_over_directions_N_per_m": 0.7, "outer_atoms_move_out_from_slab_middle_A": {"O": -0.01, "Nb": -0.11}}, "ground_state": {"method": "r²SCAN", "program": "dft", "energy_above_hull_meV_per_atom": 1, "magnetic_order": "none"}, "notes_on_the_results": {"notes": ["The cut breaks 12.3 La–O (2.59 to 2.69 Å), 8.2 Nb–Nb (2.88 to 2.91 Å) and 8.2 Nb–O (2.12 to 2.15 Å) bonds per nm², for the two new faces together.", "Another cut of this face gives 1.56 J/m²."]}, "run_times": {"this_property": ["The learned potential PET-OMat, first guess at the structure, which DFT may not use (74 atoms): 16 s on 4 vCPUs (AMD EPYC).", "The learned potential PET-OMat, screening and relaxations of candidate slabs, 5 runs: from 8 s (at most 112 atoms) to 6.3 min (at most 200 atoms, 4 faces) on 16 vCPUs, summing to 13 min.", "r²SCAN relaxation in a fixed cell, 5 runs (cell with vacuum): from 3.0 min (74 atoms, 24 k-points, 8 steps) to 8.8 min (148 atoms, 16 k-points, 8 steps) on 16 vCPUs, summing to 28 min.", "r²SCAN single point, 8 runs: from 2.5 min (74 atoms, 44 k-points, cell with vacuum) to 11 min (148 atoms, 33 k-points, cell with vacuum) on 16 vCPUs, summing to 39 min.", "Together these used 21 vCPU-hours.", "These runs were for 5 cuts of its faces together."]}}